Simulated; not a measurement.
{"formula": "Ti12AlSn3", "space_group": "Pmmm", "property": "magnetic ground state among collinear orders", "method": {"name": "r²SCAN", "program": "dft", "known_error": "On metals with no moment on V to Ni or in an f shell in our tests, it told rightly whether a magnet has a net moment or is an antiferromagnet in 4 of 7, gave moments to 7 of 18 that have no magnetic order, and made weak magnets' moments several times too large. Its competing phases and elements may have used any of our builds. Put on one zero, their energies agreed within 0.13 meV per atom in nine of ten, but about one magnetic run in fifty ended in another state."}, "notes": ["The moments are spins alone, and a site's is that within a sphere whose radius is about 0.4 of its atom's shortest bond.", "A label such as Ti1 counts that element's sites, in the structure's order.", "The values with spin–orbit coupling rest on a further run, with no atom moved and the spins started along c. All the others leave it out.", "The polarisation is averaged over about 0.1 eV.", "r²SCAN can give a metal moments that are too large, or that the real one lacks, and can choose the wrong order."], "caution": "Some of these results are doubtful; see the notes after them.", "values": {"magnetic_order": "ferromagnetic", "kind_of_order_is_decided_in_this_method": false, "net_moment_μB_per_formula_unit": 12.03, "magnetisation_T": 0.49, "site_moments_μB": {"Ti1": 0.83, "Ti2": 0.82, "Ti3": 0.09, "Ti4": 0.81, "Ti5": 0.8, "Sn1": -0.05, "Sn2": -0.05}, "spin_polarisation_at_fermi_level_percent": 18, "with_spin_orbit": {"sizes_of_spin_moments_μB": {"Ti": {"from": 0.06, "to": 0.81}}, "net_spin_moment_μB_per_formula_unit": 11.68}, "without_it_on_the_same_k_points": {"sizes_of_spin_moments_μB": {"Ti": {"from": 0.06, "to": 0.81}}, "net_spin_moment_μB_per_formula_unit": 11.68}, "list_of_orders": [{"order": "parallel spins with other moments on Ti", "energy_meV_per_magnetic_atom": -5.7}, {"order": "parallel spins", "energy_meV_per_magnetic_atom": 0}, {"order": "spins opposed in none of the Ti3–Ti3 pairs at 2.47 Å, none of the Ti5–Ti5 pairs at 2.62 Å, all of the Ti4–Ti4 pairs at 2.63 Å and all of the Ti3–Ti4 pairs at 2.64 Å (0.4 to 0.9 μB on only 2/3 of the Ti)", "energy_meV_per_magnetic_atom": 8.5}, {"order": "spins opposed in all of the Ti3–Ti3 pairs at 2.47 Å, none of the Ti5–Ti5 pairs at 2.62 Å, none of the Ti4–Ti4 pairs at 2.63 Å and none of the Ti3–Ti4 pairs at 2.64 Å", "energy_meV_per_magnetic_atom": 11.5}]}, "structure": {"cell": {"a": 5.267, "b": 5.253, "c": 10.379}, "sites": [["Ti", "2i", 0.2548, 0, 0], ["Ti", "2j", 0.2499, 0, 0.5], ["Ti", "2r", 0, 0.5, 0.1189], ["Ti", "2r", 0, 0.5, 0.3733], ["Ti", "4v", 0.5, 0.2509, 0.2436], ["Al", "1f", 0.5, 0.5, 0], ["Sn", "1h", 0.5, 0.5, 0.5], ["Sn", "2q", 0, 0, 0.2496]], "relaxed_in": "r²SCAN", "starting_structure": "a calculated one from the Alexandria database"}, "ground_state": {"method": "r²SCAN", "program": "dft", "energy_above_hull_meV_per_atom": 24}, "notes_on_the_results": {"notes": ["By their coarse meshes of k-points, the list's energies can be several meV off.", "The magnetic order is undecided, since the lowest states are too close to rank with confidence. One of them has a net moment of 2.7 μB per formula unit, and the values are for another.", "This is the lowest state found from 38 collinear starts. The list's distances and energies, per magnetic atom, are from rougher runs with fewer k-points, on the structure relaxed from parallel spins. With the two compared states relaxed and with the full k-points, the best other state (spins opposed in none of the Ti3–Ti3 pairs at 2.47 Å, none of Ti1–Ti1 at 2.58 Å, all of Ti5–Ti5 at 2.62 Å, none of Ti4–Ti4 at 2.63 Å and all of Ti3–Ti4 at 2.64 Å) lies 3.4 meV per magnetic atom higher. The list leaves out further states, from +11.0 up. The atoms that count as magnetic here are 5/6 of the Ti."]}}